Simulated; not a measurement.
{"formula": "AuTeCl7", "space_group": "P-1", "property": "Mössbauer parameters", "of": {"nucleus": "197Au"}, "method": {"name": "r²SCAN+rVV10", "program": "dft", "known_error": "Those of linear gold(I) were 11 to 38% too small, and those of square-planar gold(III) up to 1.9 mm/s off, most of all where the measured one is near zero."}, "notes": ["Spin–orbit coupling is left out, which can move the gradients at and beside Au and Te. In our tests it moved some heavy elements' by next to nothing, and Bi's in Bi₂Se₃ by over half."], "caution": "The crystal's structure or ground state is in some doubt; see the notes after the results.", "values": {"sites": {"Au": {"isomer_shift_mm_per_s": null, "quadrupole_splitting_mm_per_s": -0.6, "Vzz_1e21_V_per_m2": -5.24, "asymmetry": 0.67, "Vzz_axis": "towards a neighbouring Cl"}}}, "structure": {"cell": {"a": 7.486, "b": 7.194, "c": 9.544, "alpha": 76.7, "beta": 89.74, "gamma": 89.27}, "sites": [["Au", "2i", 0.0692, 0.265, 0.4681], ["Te", "2i", 0.3165, 0.7176, 0.2284], ["Cl", "2i", 0.0469, 0.155, 0.7138], ["Cl", "2i", 0.0905, 0.3806, 0.2233], ["Cl", "2i", 0.1921, 0.798, 0.9988], ["Cl", "2i", 0.2296, 0.7902, 0.5516], ["Cl", "2i", 0.3681, 0.3236, 0.4838], ["Cl", "2i", 0.424, 0.4098, 0.8514], ["Cl", "2i", 0.4314, 0.0216, 0.2085]], "relaxed_in": "r²SCAN+rVV10", "starting_structure": "a measured one from the Crystallography Open Database"}, "ground_state": {"method": "r²SCAN+rVV10", "program": "dft", "energy_above_hull_meV_per_atom": 0, "magnetic_order": "none"}, "notes_on_the_results": {"notes": ["The parameters are for atoms at rest. Velocities are for the γ ray of 77.3 keV. The splitting has the sign of eQVzz, for the ground level's tabulated quadrupole moment Q of +547 mb (Stone, IAEA, INDC(NDS)-0833, 2021).", "At Au the isomer shift comes out as +0.76 mm/s.", "By Löwdin's projections in the DFT code, Au's d orbitals hold 9.24 electrons, and dxy + dx²−y² − (dxz + dyz)/2 − dz² is +0.30, with z along the axis of Vzz. These counts move charge from anions to cations, so they compare only between sites with like neighbours, and to about 0.03 electron. A positive imbalance makes Vzz more positive, but uneven p orbitals, which aren't counted, often outweigh it.", "The isomer shift is against a source in Pt, from the density at the nucleus by a straight line that is fitted to the measured shifts of 12 sites. It misses those by nearly a fifth of their range, so the shift isn't given as a value.", "The remaining notes are on the crystal's structure and ground state.", "The crystal's relaxation moved far from the starting structure.", "Its cell's b ends 7% shorter than in the measured structure from which it began. The calculation leaves out thermal and zero-point expansion.", "In our tests on crystals of molecules, so narrow a gap in r²SCAN+rVV10 was typically 25 to 40% narrower than HSE06's."]}, "run_times": {"this_property": ["r²SCAN+rVV10 single point with electric field gradients (18 atoms, 90 k-points): 69 s on 4 vCPUs (Intel Xeon).", "r²SCAN+rVV10 single point (18 atoms, 90 k-points): 30 s on 16 vCPUs (AMD EPYC).", "Together these used 13 vCPU-minutes."]}}